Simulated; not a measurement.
{"formula": "Te2SO4F6", "space_group": "P2_12_12_1", "property": "orbital make-up of the electronic states", "method": {"name": "r²SCAN, with Löwdin's projections of the states", "program": "our DFT code", "known_error": "In our tests on 61 crystals, our DFT code and VASP agreed within 0.05 eV on a centre and 1 point on a share nine times in ten, but another choice of orbitals often changes a share by 10 to 60% of itself, and typically moves a centre by 0.1 eV, or by 0.3 for an early metal's d and 0.7 for a metal's p."}, "notes": ["Our DFT code projects the states on free atoms' orbitals, made orthogonal by Löwdin's method, and our own script averages over energy, so counts and shares are approximate.", "A shell's centre is the mean energy of the middle 80% of its filled states, over all its element's atoms, and its marks are the means around their 10% and 90% points. Its count includes its share of the bonds, so a formally empty shell has one too.", "What a shell has below the lowest energy that is counted, as in the 2s bands of N, O and F, is left out, so its count can be short.", "Energies are from the valence-band top, and states are counted down to −12 eV, or −17 for Te 5s. A shell may have gaps between its marks, so its centre is a mean and needn't be a level. Weight in a distant band can pull a mark far out, and the centre too.", "The shares of the highest filled and the lowest empty state are means over any states that are degenerate with them. Those within 0.3 eV can differ, since a flatter band nearby can outweigh that state.", "The rest of the states lies in shells that aren't named, such as most elements' outer s, or in no orbital, as between the atoms.", "These states are calculated without spin–orbit coupling, which would split Te 5p.", "The remaining notes are on the crystal's structure and ground state.", "The gap in r²SCAN is typically 20 to 30% too narrow, by our tests.", "With spin–orbit coupling a gap in r²SCAN is usually too narrow, so it needn't be nearer the real one than the gap without."], "caution": "The crystal's structure or ground state is in some doubt; see the notes after the results.", "structure": {"cell": {"a": 9.019, "b": 9.086, "c": 9.698}, "sites": [["Te", "4a", 0.0446, 0.1529, 0.0336], ["Te", "4a", 0.0632, 0.6724, 0.9165], ["S", "4a", 0.1597, 0.4589, 0.2165], ["O", "4a", 0.0445, 0.3508, 0.1754], ["O", "4a", 0.1327, 0.5081, 0.3604], ["O", "4a", 0.1586, 0.5865, 0.1229], ["O", "4a", 0.1915, 0.6108, 0.7138], ["F", "4a", -0.0067, 0.9766, 0.6027], ["F", "4a", 0.0857, 0.9704, 0.9406], ["F", "4a", 0.0656, 0.2213, 0.7298], ["F", "4a", 0.1057, 0.2005, 0.4721], ["F", "4a", 0.1515, 0.0767, 0.1805], ["F", "4a", 0.2297, 0.2195, 0.9672]], "relaxed_in": "r²SCAN", "starting_structure": "a calculated one from the Materials Project"}, "values": {"filled_shells": {"Te 5s": {"electrons_per_atom": 1.6, "centre_eV": -8.11, "lower_mark_eV": -11.1, "upper_mark_eV": -1.1}, "Te 5p": {"electrons_per_atom": 1.5, "centre_eV": -5.11, "lower_mark_eV": -7.6, "upper_mark_eV": -1.4}, "S 3p": {"electrons_per_atom": 1.2, "centre_eV": -6.02, "lower_mark_eV": -7.4, "upper_mark_eV": -3.2}, "O 2p": {"electrons_per_atom": 4.9, "centre_eV": -2.84, "lower_mark_eV": -7.3, "upper_mark_eV": -0.4}, "F 2p": {"electrons_per_atom": 5.6, "centre_eV": -3.67, "lower_mark_eV": -6.1, "upper_mark_eV": -2.4}}, "shares_within_0.3_eV_of_the_valence_band_top_percent": {"O 2p": 79, "F 2p": 8, "Te 5s": 7, "Te 5p": 4, "the rest": 1}, "shares_within_0.3_eV_of_the_conduction_band_bottom_percent": {"Te 5p": 67, "F 2p": 14, "O 2p": 6, "S 3p": 1, "Te 5s": 1, "the rest": 12}, "shares_of_the_highest_filled_state_percent": {"O 2p": 71, "Te 5s": 11, "F 2p": 11, "Te 5p": 6, "the rest": 2}, "shares_of_the_lowest_empty_state_percent": {"Te 5p": 68, "F 2p": 13, "O 2p": 6, "S 3p": 1, "Te 5s": 1, "the rest": 12}}, "ground_state": {"method": "r²SCAN", "program": "our DFT code", "energy_above_hull_meV_per_atom": 0, "magnetic_order": "none"}, "notes_on_the_results": {"notes": ["The remaining notes are on the crystal's structure and ground state.", "The ground state's band edges weren't searched for again with spin–orbit coupling, so its gap with that may be too wide."]}, "run_times": {"this_property": ["Our DFT code, r²SCAN single point with density of states (52 atoms, 3×3×3 k-mesh, 6×6×6 k-mesh for the density of states): 5.0 min on 16 vCPUs (AMD EPYC)."]}}